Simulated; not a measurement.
{"formula": "Fe3Pd", "space_group": "P4/mmm", "property": "Bader charges", "method": {"name": "r²SCAN, with Bader's analysis of the density", "program": "our DFT code", "known_error": "In our tests on over 100 crystals, our DFT code's and VASP's mean charges of an element differed by 0.01 e in the median, and by about 0.3 e at most, in perchlorates, where our DFT code's match a calculation with all the electrons."}, "notes": ["Sites are numbered by element in the order of the structure's list, and are given only where an element's atoms differ by 0.05 e or more.", "A Bader charge is not an oxidation state: in a salt it's usually smaller, and in an alloy it also counts how the atoms share the space.", "Our own script averages the atoms' charges, and gives any maximum of the density on a bond between two like atoms of a non-metal or metalloid to those atoms.", "Electrons between the atoms, as in an electride, count as an atom's unless the density has a maximum there.", "The remaining notes are on the crystal's structure and ground state.", "r²SCAN puts the magnetic metals Cr, Fe and Co too low in energy beside many of their compounds, so one that has been made can seem unstable, most of all where that element is among its competing phases.", "r²SCAN can give a metal moments that are too large, or that the real one lacks, and can choose the wrong order."], "caution": "The crystal's structure or ground state is in some doubt; see the notes after the results.", "structure": {"cell": {"a": 2.921, "c": 6.006}, "sites": [["Fe", "1a", 0, 0, 0], ["Fe", "2h", 0.5, 0.5, 0.2288], ["Pd", "1b", 0, 0, 0.5]], "relaxed_in": "r²SCAN", "starting_structure": "a calculated one from the Alexandria database"}, "values": {"mean_charges_e": {"Fe": 0.22, "Pd": -0.65}, "charges_of_unlike_sites_e": {"Fe1": -0.02, "Fe2": 0.34}, "mean_basin_volumes_Å3": {"Fe": 11.5, "Pd": 16.7}}, "ground_state": {"method": "r²SCAN", "program": "our DFT code", "energy_above_hull_meV_per_atom": 22, "magnetic_order": "ferromagnetic"}, "notes_on_the_results": {"notes": ["The remaining notes are on the crystal's structure and ground state.", "The crystal's relaxation moved far from the starting structure.", "The crystal's relaxation began in space group Cmmm with 4 atoms in the primitive cell, and ended within 0.03 Å of the higher symmetry of space group P4/mmm.", "The crystal lies 22 meV per atom above another structure of this formula, one from our own calculations in space group P4/nmm."]}, "run_times": {"this_property": ["Our DFT code, r²SCAN single point with Bader charges (4 atoms, 4,096 k-points, spin-polarised): 36 s on 16 vCPUs (AMD EPYC)."]}}